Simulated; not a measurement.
{"formula": "CuC2S2O6F6", "space_group": "P-1", "property": "magnetic ground state among collinear orders", "method": {"name": "r²SCAN+rVV10", "program": "dft", "known_error": "On insulators without a U in our tests, it told rightly whether a magnet has a net moment or is an antiferromagnet in 124 of 135, missed measured ordered moments by 0.4 μB on average, and gave an order to 9 of 22 that really have none. Its competing phases and elements may have used one too. Put on one zero, their energies agreed within 0.13 meV per atom in nine of ten, but about one magnetic run in fifty ended in another state."}, "notes": ["The moments are spins alone, and a site's is that within a sphere whose radius is about 0.4 of its atom's shortest bond.", "A label such as O1 counts that element's sites, in the structure's order.", "r²SCAN binds monovalent Cu in oxides too weakly against divalent Cu and the metal, by about 0.1 eV for each Cu atom in our test against measurement. So it makes Cu₂O unstable against CuO and Cu, though the real one is stable.", "Without a U, the gap in r²SCAN+rVV10 of a compound with moments on an open d shell can be several times too narrow."], "caution": "Some of these results are doubtful; see the notes after them.", "values": {"magnetic_order": "antiferromagnetic", "kind_of_order_is_decided_in_this_method": true, "net_moment_μB_per_formula_unit": 0.0, "site_moments_μB": {"Cu": [0.74, -0.74], "O1": [0.03, -0.03], "O2": [0.04, -0.04]}, "list_of_orders": [{"order": "the ground state's order (spins opposed in all of the Cu–Cu pairs at 4.72 Å, none at 4.87 Å and all at 10.53 Å)", "energy_meV_per_magnetic_atom": -7.6}, {"order": "spins opposed in all of the Cu–Cu pairs at 4.72 Å, none at 4.87 Å and none at 10.53 Å", "energy_meV_per_magnetic_atom": -7.6}, {"order": "spins opposed in all of the Cu–Cu pairs at 4.72 Å, all at 4.87 Å and none at 10.53 Å", "energy_meV_per_magnetic_atom": -7.5}, {"order": "spins opposed in all of the Cu–Cu pairs at 4.72 Å, all at 4.87 Å and all at 10.53 Å", "energy_meV_per_magnetic_atom": -7.5}, {"order": "parallel spins", "energy_meV_per_magnetic_atom": 0}]}, "structure": {"cell": {"a": 4.723, "b": 4.868, "c": 10.525, "alpha": 87.84, "beta": 77.39, "gamma": 61.93}, "sites": [["Cu", "1a", 0, 0, 0], ["C", "2i", 0.4438, 0.7936, 0.336], ["S", "2i", 0.4492, 0.2722, 0.8437], ["O", "2i", 0.1393, 0.2574, 0.8815], ["O", "2i", 0.2747, 0.994, 0.1171], ["O", "2i", 0.4189, 0.5745, 0.869], ["F", "2i", 0.1607, 0.7896, 0.3825], ["F", "2i", 0.3194, 0.4334, 0.6162], ["F", "2i", 0.4133, 0.0675, 0.3706]], "relaxed_in": "r²SCAN+rVV10", "starting_structure": "a measured one from the Crystallography Open Database"}, "ground_state": {"method": "r²SCAN+rVV10", "program": "dft", "energy_above_hull_meV_per_atom": 128}, "notes_on_the_results": {"notes": ["By their coarse meshes of k-points, the list's energies can be several meV off.", "Its volume ends 6% smaller than in the measured structure from which it began. The calculation leaves out thermal and zero-point expansion.", "Spins are opposed in all of the Cu–Cu pairs at 4.72 Å and in none at 4.87 Å. The spins form alternating (101) layers, 4.1 Å apart.", "This is the lowest state found from nine collinear starts. The list's distances and energies, per Cu, are from rougher runs with fewer k-points, on the structure relaxed from parallel spins. With the two compared states relaxed and with the full k-points, this state lies 7.7 meV per Cu below parallel spins. The list leaves out further states, from 0.0 up."]}}